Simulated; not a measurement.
{"formula": "Ba2GeTe2Se2", "space_group": "P2_1/m", "property": "surface energy and band edges", "of": {"face": "(1 0 -1)", "termination": "Ba, with Te at 0.31 Å beneath it as cut"}, "method": {"name": "r²SCAN+rVV10 on a slab, with HSE06 for the band edges that are marked so", "program": "dft", "known_error": "In our tests on ten faces, ionisation energies were on average 0.4 eV off in HSE06 and 0.8 in r²SCAN, and up to 1.1 and 1.7 too low (MgO), and seven faces' affinities 0.3 and 0.4 eV off on average, and up to 0.9 and 1.2; the surface energy is untested."}, "notes": ["The cut breaks 5.6 Ba–Se (3.39 Å) and 2.8 Ba–Te (3.57 Å) bonds per nm², for the two new faces together.", "The slab is bare and stoichiometric. A learned potential (PET-OMat) chose its cut and starting positions, from which r²SCAN+rVV10 relaxed it, with its middle held. A reconstruction may have been missed.", "The remaining notes are on the crystal's structure and ground state.", "Without spin–orbit coupling, a narrow gap in r²SCAN+rVV10 of a compound of Sb, Te, Hg or Tl can be too wide as well as too narrow.", "With spin–orbit coupling a gap in r²SCAN+rVV10 is usually too narrow, so it needn't be nearer the real one than the gap without."], "structure": {"cell": {"a": 7.429, "b": 7.211, "c": 9.296, "beta": 108.36}, "sites": [["Ba", "2e", 0.219, 0.25, 0.0546], ["Ba", "2e", 0.2292, 0.25, 0.5568], ["Ge", "2e", 0.7856, 0.25, 0.1989], ["Te", "2e", 0.6062, 0.25, 0.3955], ["Te", "2e", 0.6144, 0.25, 0.9112], ["Se", "4f", 0.0039, 0.0041, 0.7458]], "relaxed_in": "r²SCAN+rVV10", "starting_structure": "a calculated one from the Materials Project", "slab": {"atoms": 42, "thickness_A": 19.9, "surface_cell": {"a": 7.21, "b": 9.9, "gamma": 90.0}}}, "values": {"surface_energy_J_per_m2": 0.32, "ionisation_energy_eV": 4.22, "electron_affinity_eV": 3.11, "ionisation_energy_hse06_eV": 4.43, "electron_affinity_hse06_eV": 2.87, "gap_at_face_eV": 1.11, "tensile_surface_stress_averaged_over_directions_N_per_m": 0.1, "outer_atoms_move_out_from_slab_middle_A": {"Ba": -0.28}}, "ground_state": {"method": "r²SCAN+rVV10", "program": "dft", "energy_above_hull_meV_per_atom": 0, "magnetic_order": "none"}, "notes_on_the_results": {"notes": ["The values leave out spin–orbit coupling, which takes the crystal's gap from 1.11 to 1.00 eV, and can move both band edges."]}, "run_times": {"this_property": ["The learned potential PET-OMat, first guess at the structure, which DFT may not use (14 atoms): 14 s on 4 vCPUs (AMD EPYC).", "The learned potential PET-OMat, screening and relaxations of candidate slabs, 3 runs (at most 128 atoms): from 35 s (1 face) to 4.1 min (13 faces) on 16 vCPUs (AMD EPYC), summing to 5.7 min.", "r²SCAN+rVV10 relaxation in a fixed cell, 2 runs (28 atoms, cell with vacuum): 17 s (6 k-points, 5 steps) and 25 s (9 k-points, 6 steps) on 16 vCPUs.", "r²SCAN+rVV10 single point, 4 runs: from 10 s (14 atoms, 3×3×3 k-mesh) to 42 s (28 atoms, 9 k-points, cell with vacuum) on 4 vCPUs (Intel Xeon), summing to 1.8 min.", "r²SCAN+rVV10 relaxation in a fixed cell, 4 runs (cell with vacuum): from 25 s (42 atoms, 6 k-points, 5 steps) to 4.2 min (70 atoms, 3 k-points, 4 steps) on 16 vCPUs, summing to 8.0 min.", "r²SCAN+rVV10 single point, 6 runs: from 8 s (14 atoms, 60 k-points) to 3.3 min (112 atoms, 4 k-points, cell with vacuum) on 16 vCPUs, summing to 6.3 min.", "r²SCAN+rVV10 single point, 2 runs (28 atoms, 4 k-points, cell with vacuum): 20 to 29 s each on 4 vCPUs (AMD EPYC).", "r²SCAN+rVV10 single point with band energies, 3 runs (cell with vacuum): from 44 s (42 atoms, 9 k-points, bands at 14 k-points) to 4.9 min (112 atoms, 4 k-points, bands at 10 k-points) on 16 vCPUs (AMD EPYC), summing to 6.4 min.", "r²SCAN+rVV10 single point with band energies, 2 runs (14 atoms, bands at 1 k-point): 13 s (3×3×3 k-mesh) and 16 s (36 k-points) on 4 vCPUs (AMD EPYC).", "HSE06 single point with band energies (14 atoms, 36 k-points, bands at 3 k-points): 37 s on 32 vCPUs (AMD EPYC).", "HSE06 single point, 3 runs (cell with vacuum): from 42 s (28 atoms, 4 k-points) to 18 min (70 atoms, 3 k-points) on 16 vCPUs, summing to 20 min.", "Together these used 13 vCPU-hours.", "These runs were for 3 cuts of its faces together."]}}